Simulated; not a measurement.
{"formula": "Cu2ZnSiSe2S2", "space_group": "Fmm2", "property": "Bader charges", "method": {"name": "r²SCAN, with Bader's analysis of the density", "program": "our DFT code", "known_error": "In our tests on over 100 crystals, our DFT code's and VASP's mean charges of an element differed by 0.01 e in the median, and by about 0.3 e at most, in perchlorates, where our DFT code's match a calculation with all the electrons."}, "notes": ["A Bader charge is not an oxidation state: in a salt it's usually smaller, and in an alloy it also counts how the atoms share the space.", "Our own script averages the atoms' charges, and gives any maximum of the density on a bond between two like atoms of a non-metal or metalloid to those atoms.", "The remaining notes are on the crystal's structure and ground state.", "r²SCAN puts Cu's and Ag's filled d levels too high, so such a compound's gap is typically 0.6 to 1.1 eV too narrow, and can close."], "values": {"mean_charges_e": {"Cu": 0.48, "Zn": 0.9, "Si": 2.37, "Se": -0.97, "S": -1.15}, "mean_basin_volumes_Å3": {"Cu": 14.2, "Zn": 13.9, "Si": 7.6, "Se": 28.1, "S": 24.7}}, "structure": {"cell": {"a": 7.535, "b": 7.652, "c": 10.792}, "sites": [["Cu", "8b", 0.25, 0.25, 0], ["Zn", "4a", 0, 0, 0.2303], ["Si", "4a", 0, 0, 0.7315], ["Se", "8c", 0, 0.2376, 0.8604], ["S", "8d", 0.232, 0, 0.6124]], "relaxed_in": "r²SCAN", "starting_structure": "a calculated one from the Open Quantum Materials Database"}, "ground_state": {"method": "r²SCAN", "program": "our DFT code", "energy_above_hull_meV_per_atom": 14, "magnetic_order": "none"}, "run_times": {"this_property": ["Our DFT code, r²SCAN single point with Bader charges (8 atoms, 245 k-points): 20 s on 4 vCPUs (AMD EPYC)."]}}